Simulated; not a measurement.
{"formula": "Cu3SbS4", "space_group": "I-42m", "property": "pair of antisites", "of": {"defect": "Cu and Sb on each other's sites", "charge": 0}, "method": {"name": "r²SCAN supercell, relaxed in a fixed cell", "program": "dft", "known_error": "It wasn't checked against measurement; in seven tests a larger cell changed it by up to 0.34 eV, and may change it by more where the two atoms aren't neighbours or leave their sites."}, "notes": ["Two nearby atoms of unlike elements, from among Cu and Sb, were exchanged in a supercell of 48 atoms that repeats every 10.0 Å, and all atoms were relaxed in the fixed cell.", "An element's sites are numbered in the order in which the structure lists them.", "The values leave out spin–orbit coupling.", "The remaining notes are on the crystal's structure and ground state.", "r²SCAN puts Cu's and Ag's filled d levels too high, so such a compound's gap is typically 0.6 to 1.1 eV too narrow, and can close."], "structure": {"cell": {"a": 5.373, "c": 10.735}, "sites": [["Cu", "2a", 0, 0, 0], ["Cu", "4d", 0, 0.5, 0.25], ["Sb", "2b", 0, 0, 0.5], ["S", "8i", 0.2383, 0.2383, 0.1317]], "relaxed_in": "r²SCAN", "starting_structure": "a measured one from the Crystallography Open Database"}, "values": {"energy_to_exchange_two_nearby_atoms_eV": 1.72}, "ground_state": {"method": "r²SCAN", "program": "dft", "energy_above_hull_meV_per_atom": 15, "magnetic_order": "none"}, "notes_on_the_results": {"notes": ["The cheapest pair is Cu2–Sb (3.80 Å), whose exchange takes 1.72 eV.", "The mean distance to the atoms that were nearest to each site goes from 2.29 to 2.60 Å with Sb on Cu2's site (4 S, which end at 2.45 to 2.93 Å) and from 2.44 to 2.26 Å with Cu on Sb's site (4 S). The distances that shorten by 0.4 Å or more, to under 3.6 Å, are 1 Cu–Cu from 3.80 to 3.37 Å, 1 S–S from 3.80 to 3.33 Å and 1 S–S from 3.99 to 3.58 Å. One S atom moves by 0.7 Å.", "A learned potential (PET-OMat) gave DFT its first guesses, and found no other low minimum by pushing the atoms around this pair, leaving aside any in which it goes back. Also relaxed: Cu1–Sb (3.80 Å), 0.09 eV higher."]}, "run_times": {"this_property": ["The learned potential PET-OMat, relaxations of a supercell with an antisite pair (48 atoms, 2 defect positions): 45 s on 16 vCPUs (AMD EPYC).", "r²SCAN relaxation in a fixed cell, 3 runs (48 atoms, 3×3×3 k-mesh): from 70 s (5 steps) to 5.0 min (17 steps) on 16 vCPUs (AMD EPYC), summing to 8.9 min.", "r²SCAN single point, 7 runs: from 47 s (8 atoms, 1,050 k-points) to 4.2 min (48 atoms, 175 k-points) on 16 vCPUs (AMD EPYC), summing to 16 min.", "r²SCAN single point (8 atoms, 162 k-points): 22 s on 4 vCPUs (AMD EPYC).", "Together these used 6.8 vCPU-hours.", "Its runs, timed or not, include those on the perfect crystal."]}}